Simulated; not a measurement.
{"formula": "KGdThTe6", "space_group": "Amm2", "property": "magnetic ordering temperature, exchange couplings and magnons", "method": {"name": "r²SCAN+rVV10 fit to collinear orders' energies, with a classical Monte Carlo", "program": "The DFT code and UppASD 6.0.2", "known_error": "Our tests had too few crystals with such spins to give its error."}, "notes": ["These values belong to the calculated collinear order, which may well not be the real one, and another order would have others.", "The couplings are from the energies of collinear orders, with the relaxed crystal held. 16 runs were made, in cells of up to 36 atoms. The k-meshes have 18 to 40 points.", "The model leaves out anisotropy, which can hold a collinear order against a small gain.", "The Curie–Weiss temperature is much rougher than an ordering temperature, and can have the wrong sign where couplings compete.", "A coupling's neighbours are the number of such pairs that an atom of its first site has, on average.", "With the same couplings, quantum spins S would have mean-field and Curie–Weiss temperatures (S + 1)/S times as large as these classical ones.", "The model leaves out the spins' dipolar energy, which matters where they order at a few kelvin.", "The values leave out spin–orbit coupling.", "The remaining notes are on the crystal's structure and ground state.", "r²SCAN+rVV10 can choose the wrong magnetic order, or give one to a crystal that really has none."], "caution": "Some of these results are doubtful; see the notes after them.", "values": {"curie_temperature_K": null, "mean_field_temperature_K": null, "curie_weiss_temperature_K": -4.1, "model_keeps_the_order": false, "magnon_bandwidth_meV": null, "mean_spins_with_what_they_induce_μB": {"Gd": 7.0}, "chief_couplings": [{"pair": "Gd–Gd", "distance_Å": 4.42, "neighbours": 2, "J_meV": 0.29}, {"pair": "Gd–Gd", "distance_Å": 6.2, "neighbours": 2, "J_meV": -0.75}, {"pair": "Gd–Gd", "distance_Å": 7.62, "neighbours": 4, "J_meV": 0.02}, {"pair": "Gd–Gd", "distance_Å": 8.85, "neighbours": 2, "J_meV": -0.12}]}, "structure": {"cell": {"a": 6.201, "b": 4.425, "c": 23.496}, "sites": [["K", "2a", 0, 0, 0], ["Gd", "2a", 0, 0, 0.1841], ["Th", "2b", 0.5, 0, 0.8192], ["Te", "2a", 0, 0, 0.7799], ["Te", "2b", 0.5, 0, 0.2257], ["Te", "4c", 0.2247, 0, 0.6048], ["Te", "4c", 0.2758, 0, 0.4015]], "relaxed_in": "r²SCAN+rVV10", "starting_structure": "a calculated one, made by putting other elements into a structure from the Materials Project or the Crystallography Open Database and relaxing it with the learned potential PET-OMat"}, "ground_state": {"method": "r²SCAN+rVV10", "program": "dft", "energy_above_hull_meV_per_atom": 37, "magnetic_order": "ferromagnetic", "kind_of_order_is_decided_in_this_method": false}, "notes_on_the_results": {"notes": ["They are fitted to E = −Σ J e·e over pairs of unit vectors, so a positive J favours parallel spins. There are 5 couplings, out to 12.0 Å, which take in those of longer bonds. Of the couplings, 1 is too small to tell from none, and taken as none. The fit misses the energies by 0.02 meV per spin, where those energies span 2.1 meV per spin. One of the orders lies 1.4 meV per spin below the calculated order.", "All of one atom's couplings add up to: Gd −1.06 meV.", "Cooled in UppASD, the model ends in a spiral or canted state, 1.5 meV per spin below this order. In that state the Gd–Gd pairs at 6.20 Å that are parallel in this order have a mean cosine of −1.00, and the Gd–Gd pairs at 8.85 Å that are parallel in this order have a mean cosine of −0.50.", "In a classical Monte Carlo (UppASD) the cooled state orders at 2.1 K, against 7.2 K in mean field. Since that state isn't the collinear order that was calculated, neither of its temperatures is given as a value. In one direction its order has next to no stiffness, since its layers or chains are hardly coupled or since couplings cancel, and a lone layer or chain of such spins never quite orders. So the Monte Carlo's figure is only an estimate: the temperature at which the order spreads across the finite sample that was simulated, or across one of its layers. Whether and where the real crystal orders would depend on its anisotropy and on quantum fluctuations, which are left out.", "The remaining notes are on the crystal's structure and ground state.", "The magnetic order is undecided, since the lowest states are too close to rank with confidence.", "In r²SCAN+rVV10, a gap as narrow as this crystal's is often half the real one, or less."]}, "run_times": {"this_property": ["r²SCAN+rVV10 single point, 16 runs (spin-polarised): from 21 s (18 atoms, 30 k-points) to 3.2 min (36 atoms, 18 k-points) on 16 vCPUs (Intel Xeon), summing to 14 min.", "UppASD, classical Heisenberg Monte Carlo temperature scan with the model's ground state (1 spin and 5 couplings per cell, supercells of some thousands of spins): 96 s on 16 vCPUs (AMD EPYC).", "Together these used 4.1 vCPU-hours."]}}